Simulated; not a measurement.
{"formula": "EuBr2", "space_group": "P4/n", "property": "magnetic ground state among collinear orders", "method": {"name": "r²SCAN+rVV10", "program": "dft", "known_error": "On compounds whose moments are Eu's in our tests, it told rightly whether a magnet has a net moment or is an antiferromagnet in 40 of 65, gave a net moment to 25 of the 51 antiferromagnets, and gave moments to all 6 that have no magnetic order. Its competing phases and elements may have used any of our builds. Put on one zero, their energies agreed within 0.13 meV per atom in nine of ten, but about one magnetic run in fifty ended in another state."}, "notes": ["The moments are spins alone, and a site's is that within a sphere whose radius is about 0.4 of its atom's shortest bond.", "A label such as Eu1 counts that element's sites, in the structure's order.", "r²SCAN can make the volume of a compound of divalent Eu 5% too small.", "Going by its formulas, the lowest mixture of competing phases holds more trivalent Eu than the crystal does. r²SCAN binds that ion too weakly, and so puts the crystal too low against that mixture, by up to about 40 meV per atom.", "r²SCAN puts europium's filled 4f states too high, so the real gap may be much wider than r²SCAN's."], "caution": "Some of these results are doubtful; see the notes after them.", "values": {"magnetic_order": "ferromagnetic", "kind_of_order_is_decided_in_this_method": true, "net_moment_μB_per_formula_unit": 7.0, "magnetisation_T": 0.89, "site_moments_μB": {"Eu1": 6.91, "Eu2": 6.91}, "list_of_orders": [{"order": "parallel spins", "energy_meV_per_magnetic_atom": 0}, {"order": "spins opposed in half of the Eu1–Eu2 pairs at 4.47 Å, none of the Eu2–Eu2 pairs at 4.65 Å, none at 6.02 Å, half of the Eu1–Eu2 pairs at 6.04 Å and none of the Eu2–Eu2 pairs at 6.22 Å", "energy_meV_per_magnetic_atom": 0.6}, {"order": "spins opposed in 1/8 of the Eu1–Eu2 pairs at 4.47 Å, 1/4 of the Eu2–Eu2 pairs at 4.65 Å, 1/4 at 6.02 Å, 1/8 of the Eu1–Eu2 pairs at 6.04 Å and 1/4 of the Eu2–Eu2 pairs at 6.22 Å", "energy_meV_per_magnetic_atom": 0.8}]}, "structure": {"origin_choice": 2, "cell": {"a": 11.449, "c": 6.991}, "sites": [["Eu", "2c", 0.25, 0.25, 0.1365], ["Eu", "8g", 0.0896, 0.5993, 0.2494], ["Br", "2a", 0.25, 0.75, 0], ["Br", "2b", 0.25, 0.75, 0.5], ["Br", "8g", 0.0392, 0.3415, 0.3723], ["Br", "8g", 0.0417, 0.1618, 0.8896]], "relaxed_in": "r²SCAN+rVV10", "starting_structure": "a calculated one from the Materials Project"}, "ground_state": {"method": "r²SCAN+rVV10", "program": "dft", "energy_above_hull_meV_per_atom": 0}, "notes_on_the_results": {"notes": ["By their coarse meshes of k-points, the list's energies can be several meV off.", "The pairs that Br bridges at over 140° are Eu–Br–Eu at 6.02 to 6.22 Å (141 to 154°).", "This is the lowest state found from 66 collinear starts. The list's distances and energies, per Eu, are from rougher runs with fewer k-points, on the structure relaxed from parallel spins. With the full k-points, and relaxed only where that promised a gain, the best other state lies 0.6 meV per Eu higher. The list leaves out further states, from +1.1 up."]}}